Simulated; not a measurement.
{"formula": "Sc3CBi", "space_group": "Pm-3m", "property": "Bader charges", "method": {"name": "r²SCAN, with Bader's analysis of the density", "program": "our DFT code", "known_error": "In our tests on over 100 crystals, our DFT code's and VASP's mean charges of an element differed by 0.01 e in the median, and by about 0.3 e at most, in perchlorates, where our DFT code's match a calculation with all the electrons."}, "notes": ["A Bader charge is not an oxidation state: in a salt it's usually smaller, and in an alloy it also counts how the atoms share the space.", "Our own script averages the atoms' charges, and gives any maximum of the density on a bond between two like atoms of a non-metal or metalloid to those atoms.", "Electrons between the atoms, as in an electride, count as an atom's unless the density has a maximum there.", "The values leave out spin–orbit coupling."], "structure": {"cell": {"a": 4.56}, "sites": [["Sc", "3c", 0, 0.5, 0.5], ["C", "1b", 0.5, 0.5, 0.5], ["Bi", "1a", 0, 0, 0]], "relaxed_in": "r²SCAN", "starting_structure": "a calculated one, made by putting other elements into a structure from the Materials Project or the Crystallography Open Database and relaxing it with the learned potential PET-OMat"}, "values": {"mean_charges_e": {"Sc": 1.47, "C": -2.42, "Bi": -2.0}, "mean_basin_volumes_Å3": {"Sc": 12.0, "C": 18.3, "Bi": 40.6}}, "ground_state": {"method": "r²SCAN", "program": "our DFT code", "energy_above_hull_meV_per_atom": 0, "magnetic_order": "none"}, "run_times": {"this_property": ["Our DFT code, r²SCAN single point with Bader charges (5 atoms, 11×11×11 k-mesh): 7 s on 4 vCPUs (AMD EPYC)."]}}